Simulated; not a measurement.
{"formula": "TlBCl4", "space_group": "P-42_1c", "property": "refractive index and optical absorption", "method": {"name": "r²SCAN with spin–orbit coupling, by independent particles, with the shift that would give HSE06's gap without the coupling, and without excitons, local fields or phonons", "program": "dft", "known_error": "In our tests it missed 15 measured gaps of compounds of Tl, Pb or Bi by 0.4 eV on average, mostly too low, and eight refractive indices were 4% too high."}, "notes": ["Each transition is smeared by 0.1 eV, which limits how well an onset is placed.", "In our tests on five halides of Tl or Pb, HSE06's gap with the coupling was 0.4 to 1.0 eV narrower than the measured one.", "The remaining notes are on the crystal's structure and ground state.", "Without spin–orbit coupling, the gap in r²SCAN+rVV10 of a halide of Tl or Pb is typically about 10% too narrow.", "With spin–orbit coupling a gap in r²SCAN+rVV10 is usually too narrow, so it needn't be nearer the real one than the gap without."], "caution": "The crystal's structure or ground state is in some doubt; see the notes after the results.", "structure": {"cell": {"a": 6.261, "c": 8.007}, "sites": [["Tl", "2a", 0, 0, 0], ["B", "2b", 0, 0, 0.5], ["Cl", "8e", 0.081, 0.2287, 0.366]], "relaxed_in": "r²SCAN+rVV10", "starting_structure": "a calculated one, made by putting other elements into a structure from the Materials Project or the Crystallography Open Database and relaxing it with the learned potential PET-OMat"}, "values": {"refractive_index_at_long_wavelengths": 1.82, "electronic_permittivity": 3.32, "refractive_index_at_589_nm": 1.86, "refractive_index_at_589_nm_by_polarisation": {"across c": 1.85, "along c": 1.88}, "birefringence_at_long_wavelengths": 0.034, "birefringence_at_589_nm": 0.038, "abbe_number": 32, "onset_of_direct_absorption_at_1_per_μm_eV": 5.3, "onset_above_band_gap_eV": 0.06, "onset_of_direct_absorption_at_10_per_μm_eV": 5.4, "direct_absorption_at_589_nm_per_μm": 0, "efficiency_of_an_ideal_solar_cell_0.5_μm_thick_by_direct_absorption_percent": 0.0}, "ground_state": {"method": "r²SCAN+rVV10", "program": "dft", "energy_above_hull_meV_per_atom": 11, "magnetic_order": "none"}, "notes_on_the_results": {"notes": ["Every transition is moved up by 0.65 eV, which without the coupling would make the least direct gap 5.77 eV, as in HSE06. The coupling narrows r²SCAN's least direct gap by 0.47 eV, to 4.65 eV, which the shift makes 5.30 eV. It narrows r²SCAN's band gap by 0.53 eV, and the same change turns the 5.77 eV in HSE06 into 5.24 eV.", "Up to 12 eV, the mean ε₂, smoothed by 0.1 eV, has peaks of 3.9 at 7.5 eV, 3.8 at 8.8 eV and 3.3 at 9.9 eV.", "Without the coupling, by the same functional and shift, absorption would reach 1 per μm at 5.77 eV, which is at its band gap of 5.77 eV; the index at 589 nm would be 1.84; the Abbe number would be 35.1; a film's efficiency would be 0.0%.", "The remaining notes are on the crystal's structure and ground state.", "The crystal lies 11 meV per atom above another structure of this formula, one built by analogy with a form of TlAlBr₄, in space group P2/c."]}, "run_times": {"this_property": ["r²SCAN single point, 2 runs (12 atoms): 10 s (36 k-points) and 14 s (150 k-points) on 4 vCPUs (Intel Xeon).", "r²SCAN single point with band energies (12 atoms, 36 k-points, bands at 66 k-points): 11 s on 16 vCPUs (Intel Xeon).", "r²SCAN single point with band energies, 3 runs (12 atoms, 36 k-points): from 26 s (bands at 18 k-points) to 31 s (bands at 48 k-points) on 4 vCPUs (Intel Xeon), summing to 86 s.", "HSE06 single point with band energies (12 atoms, 3×3×3 k-mesh, bands at 6 k-points): 20 s on 16 vCPUs (Intel Xeon).", "r²SCAN+SOC single point with band energies (12 atoms, 36 k-points, with a search for the band edges over many further k-points): 12 s on 16 vCPUs (Intel Xeon).", "r²SCAN+SOC single point with independent-particle optics (12 atoms, 64 k-points, 4,096-point k-mesh for the optics, 202 bands): 13 min on 16 vCPUs (Intel Xeon).", "r²SCAN single point with independent-particle optics (12 atoms, 64 k-points, 4,096-point k-mesh for the optics, 101 bands): 2.0 min on 16 vCPUs (Intel Xeon).", "r²SCAN single point with independent-particle optics (12 atoms, 64 k-points, 101 bands, k·p interpolation between the k-points): 58 s on 4 vCPUs (Intel Xeon).", "Together these used 4.3 vCPU-hours."]}}